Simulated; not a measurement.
{"formula": "Fe5IrPt2", "space_group": "I4/mmm", "property": "plasma frequency and Fermi velocity", "method": {"name": "r²SCAN", "program": "The DFT code and BoltzTraP2 26.3.1", "known_error": "In our tests on 28 metals, its plasma frequencies missed the measured ones by 13% in the median and were mostly too high, most of all in the magnets Fe and FeSn, at 1.7 and 2.6 times the measured."}, "notes": ["BoltzTraP2 interpolated the bands from 183 irreducible k-points. The sums over the Fermi surface are at 300 K, without spin–orbit coupling. The plasma frequency is Drude's, unscreened. All electrons are taken to have one mean free path λ, which isn't calculated. Correlations that make electrons heavier are left out.", "These are the figures of the magnetic order that is given, and can change much with that order.", "The remaining notes are on the crystal's structure and ground state.", "r²SCAN puts the magnetic metals Cr, Fe and Co too low in energy beside many of their compounds, so one that has been made can seem unstable, most of all where that element is among its competing phases.", "The magnetic orders were compared without spin–orbit coupling, which is strong on Ir, and can change which is lowest.", "r²SCAN can give a metal moments that are too large, or that the real one lacks, and can choose the wrong order."], "values": {"plasma_frequency_eV": 5.5, "rms_fermi_velocity_1e5_m_per_s": 4.57, "resistivity_times_mean_free_path_1e-16_ohm_m2": 10.6, "lowest_plasma_frequency_eV": 5.23, "highest_plasma_frequency_eV": 6.01, "resistivity_times_mean_free_path_along_best_axis_1e-16_ohm_m2": 9.96, "resistivity_times_mean_free_path_along_worst_axis_1e-16_ohm_m2": 11.0, "spin_polarisation_of_current_percent": 63}, "structure": {"cell": {"a": 5.665, "c": 6.721}, "sites": [["Fe", "2a", 0, 0, 0], ["Fe", "8f", 0.25, 0.25, 0.25], ["Ir", "2b", 0, 0, 0.5], ["Pt", "4c", 0, 0.5, 0]], "relaxed_in": "r²SCAN", "starting_structure": "a calculated one from the Alexandria database"}, "ground_state": {"method": "r²SCAN", "program": "dft", "energy_above_hull_meV_per_atom": 54, "magnetic_order": "ferromagnetic"}, "notes_on_the_results": {"notes": ["The plasma frequency is 5.23 eV in the ab plane and 6.01 along c, with a root mean square of 5.50.", "The resistivity times λ is 11.0 × 10⁻¹⁶ Ω m² in the ab plane and 9.96 along c, with a harmonic mean of 10.6.", "The mean plasma frequency is 4.97 eV for the majority spin and 2.36 eV for the minority spin, which add in squares. In these sums the two spins have 0.11 and 0.64 states per eV and atom, with root-mean-square velocities of 10.6 and 2.13 × 10⁵ m/s. With one relaxation time, the current's spin polarisation is 63%, in favour of the majority spin."]}, "run_times": {"this_property": ["r²SCAN single point with band energies, 3 runs (8 atoms, 864 k-points, spin-polarised): from 14 s (bands at 75 k-points) to 26 s (bands at 320 k-points) on 16 vCPUs (AMD EPYC), summing to 59 s.", "BoltzTraP2, band interpolation and Boltzmann transport, 2 runs (8 atoms): 31 s (16 bands, 75 irreducible k-points) and 33 s (17 bands, 183 irreducible k-points) on 4 vCPUs (Intel Xeon).", "Together these used 20 vCPU-minutes."]}}